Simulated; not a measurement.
{"formula": "ScTiCo2Sb2", "space_group": "Pmn2_1", "property": "orbital make-up of the electronic states", "method": {"name": "r²SCAN, with Löwdin's projections of the states", "program": "our DFT code", "known_error": "In our tests on 61 crystals, our DFT code and VASP agreed within 0.05 eV on a centre and 1 point on a share nine times in ten, but another choice of orbitals often changes a share by 10 to 60% of itself, and typically moves a centre by 0.1 eV, or by 0.3 for an early metal's d and 0.7 for a metal's p."}, "notes": ["Our DFT code projects the states on free atoms' orbitals, made orthogonal by Löwdin's method, and our own script averages over energy, so counts and shares are approximate.", "A shell's centre is the mean energy of the middle 80% of its filled states, over all its element's atoms, and its marks are the means around their 10% and 90% points. Its count includes its share of the bonds, so a formally empty shell has one too.", "Energies are from the Fermi level, and states are counted down to −12 eV, or −17 for Sc 3d, Ti 3d, Sb 5s and Sb 5p. A shell may have gaps between its marks, so its centre is a mean and needn't be a level. Weight in a distant band can pull a mark far out, and the centre too.", "Densities of states are of both spins, and are converged to about 5%, except beside narrow peaks and in dips. Those at the Fermi level are averaged over about 0.1 eV, so beside a steep edge they take in its tail.", "The rest of the states lies in shells that aren't named, such as most elements' outer s, or in no orbital, as between the atoms. Most metals' empty p shells aren't projected on, so their neighbours' counts and shares take in part of that weight.", "The d shell of Sc is wide enough to take in part of the neighbours' states, so its weight in the filled states and at the Fermi level can be too high.", "These states are calculated without spin–orbit coupling, which would split Sb 5p.", "The remaining notes are on the crystal's structure and ground state.", "r²SCAN puts the magnetic metals Cr, Fe and Co too low in energy beside many of their compounds, so one that has been made can seem unstable, most of all where that element is among its competing phases."], "caution": "The crystal's structure or ground state is in some doubt; see the notes after the results.", "values": {"filled_shells": {"Sc 3d": {"electrons_per_atom": 1.9, "centre_eV": -1.76, "lower_mark_eV": -5.9, "upper_mark_eV": -0.2}, "Ti 3d": {"electrons_per_atom": 2.9, "centre_eV": -1.47, "lower_mark_eV": -4.3, "upper_mark_eV": -0.2}, "Co 3d": {"electrons_per_atom": 8.1, "centre_eV": -1.18, "lower_mark_eV": -2.9, "upper_mark_eV": -0.4}, "Sb 5s": {"electrons_per_atom": 1.5, "centre_eV": -9.81, "lower_mark_eV": -10.6, "upper_mark_eV": -7.3}, "Sb 5p": {"electrons_per_atom": 3.8, "centre_eV": -3.28, "lower_mark_eV": -5.0, "upper_mark_eV": -0.9}}, "states_at_the_fermi_level_per_eV_per_atom": 0.99, "mean_states_per_eV_per_atom_in_ranges_from_the_fermi_level": {"−1.5 to 0 eV": 2.05, "−0.3 to 0 eV": 1.42, "0 to 0.3 eV": 0.55, "0 to 1.5 eV": 0.14}, "shares_at_the_fermi_level_percent": {"Co 3d": 42, "Sc 3d": 19, "Ti 3d": 19, "Sb 5p": 13, "the rest": 7}, "states_at_the_fermi_level_per_eV_per_atom_of_its_element": {"Sc 3d": 1.12, "Ti 3d": 1.11, "Co 3d": 1.24, "Sb 5s": 0.01, "Sb 5p": 0.4}}, "structure": {"cell": {"a": 4.22, "b": 8.429, "c": 5.965}, "sites": [["Sc", "2a", 0, 0.1269, 0], ["Ti", "2a", 0, 0.6234, 0.0103], ["Co", "2a", 0, 0.3831, 0.2626], ["Co", "2a", 0, 0.8633, 0.242], ["Sb", "2a", 0, 0.1284, 0.4978], ["Sb", "2a", 0, 0.6218, 0.5138]], "relaxed_in": "r²SCAN", "starting_structure": "a calculated one from the Open Quantum Materials Database"}, "ground_state": {"method": "r²SCAN", "program": "our DFT code", "energy_above_hull_meV_per_atom": 83, "magnetic_order": "ferromagnetic", "kind_of_order_is_decided_in_this_method": false}, "notes_on_the_results": {"notes": ["Within 1.5 eV of the Fermi level the density of states, per eV and atom and averaged over about 0.1 eV, is highest (3.53) at −1.15 eV. It stays above half of that from −1.43 to −0.78 eV. Unaveraged, it is under 0.002, as in a gap or a very light band, from about +0.39 to +1.24 eV.", "The remaining notes are on the crystal's structure and ground state.", "The magnetic order is undecided, since the lowest states are too close to rank with confidence. DFT often gives a metal weak moments that the real one lacks, so this one's may not be real."]}, "run_times": {"this_property": ["Our DFT code, r²SCAN single point with density of states (12 atoms, 270 k-points, 1,408-point k-mesh for the density of states, spin-polarised): 3.7 min on 16 vCPUs (AMD EPYC)."]}}